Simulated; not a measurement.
{"film": "amorphous Ga–Zn oxide (Ga:Zn = 1:5)", "defect": "one added H", "method": "Plane-wave PAW DFT in VASP 6.6.1, with the potentials In_d, Ga_d_GW, Zn, O and H, at 450 eV, in a periodic amorphous cell of about 72 metal atoms, made self-consistent at the one k-point (¼, ¼, ¼). Each run begins with a rough one in PBEsol, which in a charged cell gives a BRMIX warning, as it starts from neutral atoms. Every run is a single point at a structure that r²SCAN relaxed in our DFT code, in a cell that a learned potential had quenched. A defect's structure is a minimum from a search about one site. It needn't be the lowest there, nor its charge the stable one. The cell has one defect for about 100 O, and a uniform background cancels any charge. Its O are matched to the perfect film's by the least movement, which also names any vacant site, and a distance from the defect is from the nearest of that site and its H. r²SCAN and LAK are meta-GGAs, and HSE06 is a screened hybrid. A quadrupole coupling, as NMR sees it, is C_Q = eQV_zz/h, where V_zz is the largest principal value in size of the electric field gradient at the nucleus, with the atoms at rest and no spin. η is that tensor's asymmetry, from 0 to 1, and near 1 the sign of C_Q means little. Q is 2.85783 for ²H, −25.58 for ¹⁷O, 772 for ¹¹⁵In, 107 for ⁷¹Ga and 122 for ⁶⁷Zn, in mb (Pyykkö, Mol. Phys. 116, 1328, 2018), the last good to 8%. The cores are frozen, so their polarisation is left out. The atoms described are any H, any hydroxyl's O, the nearest metal to any H on metal and, where electrons are trapped, the nearby metal or pair of metals whose spheres gain most s electrons in r²SCAN. Beside an H, those must also match the metals that hold the electrons in our DFT code. If that leaves no O or no metal, the most changed one is added, which is that within 4 Å whose 1s level the defect moves most, up or down. In, Ga and Zn count as bonded to O within 2.65, 2.35 and 2.5 Å, and to H within 2.45, 2.2 and 2.25, and H to O within 1.3.", "film's_making": "The film is modelled by 7 cubic, periodic and stoichiometric cells of 150 atoms, with no surface and no hydrogen of their own. A learned potential cooled each from a melt, at 30 K/ps from 1,900 to 700 K, at no pressure. Most compositions were cooled more slowly, but those like this one then tend to crystallise. 1 more of this film's cells was dropped for beginning to crystallise. r²SCAN relaxed the cells to zero pressure, though a cube keeps a shear stress of about 1 GPa, and aged them: it put a vacancy (neutral, and +2) or a proton at each O, or a hydride beside each metal atom, relaxed, undid that and relaxed again, and kept any form that was over 0.04 eV lower with no O–O or metal–metal bond. A wider search can still find lower ones. A sputtered or ALD film isn't made so, and its structure may differ.", "known_errors": "Against PySCF's r²SCAN with all electrons in 11 small molecules, the gradients at In, Ga and Zn were on average 10 to 12% too small with the usual potentials, and 2 to 4% with semicore ones, which free the next s and p shells. With either they were about 4% too small at O, and 3% too large at H. In four cells of amorphous InGaZnO₄, semicore potentials raised In's by 10%, Ga's by 9% and Zn's by 4%. No value here is corrected for that. In five defects' cells with the usual potentials, a cutoff of 600 eV or four k-points moved an element's in r²SCAN by under 1% on average. No larger cell was tried, and no second code has repeated a film.", "lab_check": "Against seven measured couplings of Zn, Ga and O in crystalline oxides and hydroxides, r²SCAN's median miss was 20%, which misses our bar of 15%, LAK's 20% and HSE06's 18%. r²SCAN's were 20 to 26% too small at three Ga, 43% at the one Zn, and up to 17% too large at three O. With semicore potentials, which we tried afterwards, its median miss was 18%. We found none at In or H, or in a film.", "series": "Quadrupole couplings: added H atoms in amorphous Ga–Zn oxide (Ga:Zn = 1:5)", "cell": {"name": "cell 5, site 81", "atoms_with_no_defect": "Ga12 Zn60 O78", "side_Å": 12.34, "film's_density_g/cm³": 5.27}, "charge": "+1", "hydrogen_is": "a hydroxyl", "atoms_within_4_Å_of_the_defect_or_described_below,_by_their_numbers_in_this_cell,_xyz_in_Å": "H 150: 0.00 0.00 0.00; O 124: 0.34 0.44 -0.84; O 100: -0.35 -1.09 1.20; Zn 36: 2.30 0.24 -0.69; Zn 28: 0.04 -0.94 -2.30; Zn 37: 1.05 -2.26 0.49; Zn 20: -0.37 2.30 -1.19; Zn 27: -1.85 -1.86 0.16; O 143: -1.87 -1.23 -1.75; Zn 51: 0.17 -0.17 2.87; O 127: 0.85 -2.57 -1.49; O 83: 2.50 1.78 0.49; O 112: 2.98 -1.48 0.04; Zn 63: -2.50 0.44 -2.33; O 89: -1.17 1.68 -2.83; O 105: -1.74 3.19 0.05; O 82: -0.49 1.70 3.27; O 113: 2.09 0.04 3.11; Zn 47: -1.37 2.86 1.99; O 147: 2.74 -0.50 -2.59; Ga 0: 3.05 1.31 2.19", "nuclei": [{"nucleus": "²H of atom 150", "is": "a hydroxyl's H", "neighbours_(and_how_many_O_each_metal_has)": "nearest O at 1.008 and 1.65 Å; its O has Zn at 1.98 Å (4 O), Zn at 2.02 Å (4 O), Zn at 2.03 Å (4 O)", "C_Q_MHz": {"r²SCAN": 0.174, "LAK": 0.172, "HSE06": 0.174}, "η": {"r²SCAN": 0.03, "LAK": 0.03, "HSE06": 0.03}}, {"nucleus": "¹⁷O of atom 124", "is": "a hydroxyl's O", "neighbours_(and_how_many_O_each_metal_has)": "Zn at 1.98 Å (4 O), Zn at 2.02 Å (4 O), Zn at 2.03 Å (4 O); H at 1.008 Å", "from_the_defect_Å": 1.01, "in_the_perfect_film": "Zn at 1.88 Å (4 O), Zn at 1.90 Å (4 O), Zn at 1.90 Å (4 O)", "moved_from_there_Å": 0.71, "in_the_perfect_film_in_r²SCAN": {"C_Q_MHz": 3.8, "η": 0.57}, "C_Q_MHz": {"r²SCAN": -4.04, "LAK": -4.37, "HSE06": -4.09}, "η": {"r²SCAN": 0.76, "LAK": 0.68, "HSE06": 0.76}}, {"nucleus": "⁶⁷Zn of atom 36", "is": "the most changed metal within 4 Å", "neighbours": "O at 1.95, 1.98, 1.99 and 2.09 Å; nearest metal Zn at 2.81 Å", "from_the_defect_Å": 2.42, "in_the_perfect_film": "O at 1.88, 1.96, 2.06 and 2.27 Å; nearest metal Zn at 2.64 Å", "moved_from_there_Å": 1.1, "in_the_perfect_film_in_r²SCAN": {"C_Q_MHz": 26.5, "η": 0.5}, "C_Q_MHz": {"r²SCAN": 23.3, "LAK": 23.6, "HSE06": 23.6}, "η": {"r²SCAN": 0.5, "LAK": 0.5, "HSE06": 0.55}}], "other_atoms_within_4_Å": {"columns": "the atom (and its neighbours), its distance from the defect in Å, C_Q in MHz in the perfect film in r²SCAN, the same here in r²SCAN, LAK and HSE06, and η here in r²SCAN", "rows": ["O 100 (Zn3, was Zn4) 1.65 3.85 3.68 3.41 3.81 0.82", "Zn 28 (4 O) 2.49 -18.1 -11.2 -11.5 -11.5 0.91", "Zn 37 (4 O) 2.54 24.6 22.4 22.7 22.9 0.54", "Zn 20 (4 O) 2.62 26.0 -19.0 -19.3 -19.9 0.29", "Zn 27 (4 O) 2.63 19.4 17.5 17.9 17.9 0.50", "O 143 (Zn4) 2.84 0.93 -1.19 -1.11 -1.21 0.46", "Zn 51 (4 O) 2.88 11.6 14.8 15.1 15.3 0.63", "O 127 (Zn4) 3.09 1.01 1.01 1.00 1.05 0.55", "O 83 (GaZn2) 3.11 4.72 5.97 5.64 6.09 0.43", "O 112 (Zn5) 3.33 4.53 3.55 3.35 3.69 0.52", "Zn 63 (4 O) 3.45 -29.2 30.1 30.6 30.7 0.36", "O 89 (Zn3, was Zn4) 3.49 2.49 4.17 3.87 4.35 0.25", "O 105 (GaZn3) 3.63 -2.65 -2.55 -2.52 -2.65 0.66", "O 82 (Zn4) 3.72 2.15 2.10 1.92 2.20 0.54", "O 113 (GaZn2) 3.75 4.07 4.39 4.07 4.55 0.45", "Zn 47 (4 O) 3.75 19.1 19.9 20.2 20.4 0.84", "O 147 (GaZn3, was GaZn2) 3.80 -3.88 3.83 3.56 4.00 0.44", "Ga 0 (4 O) 3.98 -9.6 -13.4 -13.2 -13.7 0.77"]}, "run_times": ["r²SCAN ground state, with core levels and field gradients, in VASP, 2 runs (150 to 151 atoms): 381 to 395 s each on 16 vCPUs (AMD EPYC).", "LAK ground state, with core levels and field gradients, in VASP (151 atoms): 288 s on 16 vCPUs (AMD EPYC).", "HSE06 ground state, with core levels and field gradients, in VASP (151 atoms): 1,762 s on 16 vCPUs (AMD EPYC)."]}